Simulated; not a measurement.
{"formula": "Cd4TeSe3", "space_group": "R3m", "property": "point defect", "of": {"defect": "Te on Cd's site", "site": ["Cd", "3a", 0, 0, 0.4943]}, "method": {"name": "HSE06 supercell at one k-point, with the atoms held where r²SCAN+rVV10 left them after a search in PBEsol, and corrected for its size", "program": "VASP 6.6.1, with our DFT code for the band gap and the permittivities, and pydefect 0.10.1 for the correction", "known_error": "This sort of defect wasn't checked systematically, but donors' levels deeper than 0.1 eV were 0.3 eV from measured ones on average, and anion vacancies' 0.5 eV."}, "notes": ["The remaining notes are on the crystal's structure and ground state.", "The ground state's two gaps alone don't show whether spin–orbit coupling has inverted the bands.", "With spin–orbit coupling a gap in r²SCAN+rVV10 is usually too narrow, unless the bands are inverted, so it needn't be nearer the real one than the gap without."], "caution": "Some of these results are doubtful; see the notes after them.", "values": {"host_band_gap_eV": 0.92, "stable_charges": [1, 0], "further_charges_may_be_stable": true, "transition_levels": [{"charges": "+1/0", "above_valence_band_eV": 0.12, "below_conduction_band_eV": 0.79}]}, "structure": {"cell": {"a": 4.388, "c": 42.991}, "sites": [["Cd", "3a", 0, 0, 0], ["Cd", "3a", 0, 0, 0.2419], ["Cd", "3a", 0, 0, 0.4943], ["Cd", "3a", 0, 0, 0.747], ["Te", "3a", 0, 0, 0.3074], ["Se", "3a", 0, 0, 0.0612], ["Se", "3a", 0, 0, 0.5559], ["Se", "3a", 0, 0, 0.8085]], "relaxed_in": "r²SCAN+rVV10", "starting_structure": "a calculated one from the Alexandria database"}, "ground_state": {"method": "r²SCAN+rVV10", "program": "our DFT code", "energy_above_hull_meV_per_atom": 14, "magnetic_order": "none"}, "notes_on_the_results": {"notes": ["Charges from +4 to −2 were calculated, in a supercell of 56 atoms whose images lie 11.6 Å apart. There, at one mean-value k-point, away from Γ, VASP relaxed 29 defect structures with PBEsol, and then, with r²SCAN+rVV10, the best at each charge that the defect held. A relaxation stops, often at its first step in the second functional, once it is predicted to gain under 4 meV more in the first or 8 meV in the second, and that gain is counted. One that runs out of steps may have up to 50 meV left. The size correction (after Kumagai and Oba) uses a static permittivity of 9.8 to 10.0 by axis, from our DFT code's perturbation theory with r²SCAN. That functional gives this crystal a direct gap of only 0.53 eV, so the permittivity is a rough one, from a coarse k-mesh that avoids the points of high symmetry. Of three sites it is on the one that is lowest at a charge of +4, by 0.48 and 0.83 eV in PBEsol. Its other charges were started only there, and on another site its levels may differ. Of the four sites that Cd has, only three were calculated.", "VASP then ran HSE06 on five of the defect's structures and on the perfect cell, with the atoms held. Those are the states that were stable in r²SCAN or might become so, and the hybrid hasn't tested any other charge. The valence-band top is the perfect cell's highest level, moved by r²SCAN's step from its k-point to the true top, and the gap of 0.9 eV is HSE06's by our DFT code. These values leave out spin–orbit coupling, which narrows the ground state's gap by 0.26 eV.", "As the Fermi level rises through the gap, the defect's charge seems to go from +1 to 0. (+1/0) lies 0.12 eV above the valence-band top and 0.79 eV below the conduction-band bottom. No negative state was found to be stable in the gap (though the crossing (0/−1) lies only 0.35 eV inside the conduction band).", "Counting from the valence-band top, the study from r²SCAN+rVV10's energies, in the same gap, has (+1/0) at 0.11 eV.", "At a charge of +1, with one unpaired electron and 80% of the atoms' spin on one Te and one Se, it has 4 Se at 2.67 to 3.24 Å, where Cd had 4 Se at 2.66 Å, and lies 0.6 Å off the site. At a charge of 0, it has 3 Se at 2.71 to 2.77 Å, where Cd had 4 Se at 2.66 Å (of which 1 Se is now 3.54 Å away), and lies 0.9 Å off the site.", "Places off the site weren't searched at a charge of +4, and so small an ion may lie lower at one. Only the nearest neighbours are listed, so longer bonds may be left out.", "The study in r²SCAN has these doubts, which the hybrid hasn't tested. A separate search, for the crystal's doping limits, found this defect lower, with a formation energy at the valence-band top of 1.10 eV at a charge of +2 and 1.16 eV at +1, though perhaps on another site. So a stable charge or a level may be missing or wrong here.", "The remaining notes are on the crystal's structure and ground state.", "Another structure of this formula, one from the Materials Project in space group Pmm2, lies 6 meV per atom below the crystal.", "In r²SCAN+rVV10, a gap as narrow as this crystal's is often half the real one, or less."]}, "run_times": {"this_property": ["Our DFT code, r²SCAN single point, 2 runs (8 atoms): 10 s (49 k-points) and 12 s (196 k-points) on 4 vCPUs (AMD EPYC).", "Our DFT code, r²SCAN single point with band energies, 3 runs (8 atoms): from 11 s (100 k-points, bands at 4 k-points) to 22 s (98 k-points, bands at 59 k-points) on 4 vCPUs (AMD EPYC), summing to 45 s.", "Our DFT code, HSE06 single point (8 atoms, 100 k-points): 40 min on 16 vCPUs (AMD EPYC).", "Our DFT code, r²SCAN DFPT permittivity and Born charges with their ground state (8 atoms, 49 k-points): 7.3 min on 4 vCPUs (AMD EPYC).", "Our DFT code, r²SCAN DFPT Γ-point phonons with their ground state (8 atoms, 49 k-points): 9.7 min on 16 vCPUs (AMD EPYC).", "pydefect, finite-size charge corrections, 31 runs: 2 to 3 s each on 4 vCPUs, summing to 70 s.", "Its runs, timed or not, include those on the perfect crystal, and the semilocal search for the defect's structures."]}}